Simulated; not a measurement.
{"formula": "TaPt8Al2", "space_group": "C2/m", "property": "relaxed structure and formation energy", "method": {"name": "r²SCAN", "program": "our DFT code", "known_error": "On alloys and other crystals with few anions or none in our tests, it missed measured formation enthalpies by 0.05 eV per atom and volumes by 1.5% on average. Its competing phases and elements may have used any of our builds. Put on one zero, their energies agreed within 0.13 meV per atom in nine of ten, but about one magnetic run in fifty ended in another state."}, "notes": ["A learned potential took the relaxation's first steps, and DFT finished it. No distortion of lower symmetry was looked for, except any that an order of spins or orbitals brings, so the crystal may be unstable against one.", "The values with spin–orbit coupling rest on a further run, with no atom moved. All the others leave it out. In our tests on six compounds, our DFT code and VASP differed by 0.01 eV per atom on average in the coupling's effect on the formation energy.", "The hull is built from a list of measured and predicted phases of these elements, in the same method. Most of those were relaxed by a learned potential and then loosely by DFT, which in a few left the potential's cell as it was.", "In our tests the cohesive energies of 22 transition metals missed by 0.4 eV per atom on average, and a compound carries its elements' errors in proportion.", "The states at the Fermi level are averaged over about 0.1 eV.", "A label such as Pt1 counts that element's sites, in the structure's order.", "The formation energy is relative to bcc Ta, fcc Pt and fcc Al.", "Our list of phases has no other structure of this formula, so none was compared."], "structure": {"cell": {"a": 13.966, "b": 4.011, "c": 6.324, "beta": 109.93}, "sites": [["Ta", "2a", 0, 0, 0], ["Pt", "4i", 0.1091, 0, 0.4584], ["Pt", "4i", 0.1796, 0, 0.9313], ["Pt", "4i", 0.3544, 0, 0.8017], ["Pt", "4i", 0.4583, 0, 0.2736], ["Al", "4i", 0.2832, 0, 0.3508]], "relaxed_in": "r²SCAN", "before_relaxation": {"source": "a calculated one from the Alexandria database", "space_group": "C2/m", "cell": {"a": 14.079, "b": 4.036, "c": 6.367, "beta": 109.72}, "sites": [["Ta", "2a", 0, 0, 0], ["Pt", "4i", 0.1087, 0, 0.4584], ["Pt", "4i", 0.1798, 0, 0.9312], ["Pt", "4i", 0.3551, 0, 0.8031], ["Pt", "4i", 0.458, 0, 0.2739], ["Al", "4i", 0.2828, 0, 0.3508]]}}, "values": {"formation_energy_eV_per_atom": -0.73, "energy_above_hull_meV_per_atom": 73, "cohesive_energy_eV_per_atom": 6.24, "band_gap_eV": 0.0, "states_at_fermi_level_per_eV_per_atom": 0.58, "unenhanced_sommerfeld_coefficient_mJ_per_K2_per_mol_of_atoms": 1.36, "density_g_per_cm3": 17.91, "volume_Å3_per_atom": 15.14, "magnetic_order": "none", "formation_energy_with_spin_orbit_eV_per_atom": -0.702, "band_gap_with_spin_orbit_eV": 0.0, "states_at_fermi_level_with_spin_orbit_per_eV_per_atom": 0.59, "dimensions_of_bonding": 3, "is_polar": false, "nearest_neighbours_Å": {"Pt–Al": 2.55, "Ta–Pt": 2.69}, "neighbours": {"Ta": "12 Pt at 2.69 to 2.84 Å [cuboctahedron]", "Pt1": "3 Al (2 at 2.55 and 1 at 2.74 Å), 8 Pt at 2.75 to 3.26 Å and 1 Ta at 2.78 Å", "Pt2": "3 Al (1 at 2.55 and 2 at 2.85 Å), 1 Ta at 2.69 Å and 8 Pt at 2.73 to 2.83 Å [cuboctahedron]", "Pt3": "3 Al (1 at 2.68 and 2 at 2.72 Å), 7 Pt at 2.75 to 2.84 Å and 2 Ta at 2.83 Å [cuboctahedron]", "Pt4": "1 Al at 2.65 Å, 9 Pt at 2.70 to 2.98 Å and 2 Ta at 2.84 Å [cuboctahedron]", "Al": "10 Pt at 2.55 to 2.85 Å"}, "shortest_distances_of_other_pairs_Å": {"Al–Al": 3.1, "Ta–Al": 3.82}, "lowest_mixture_of_other_formulas": [{"formula": "TaPt9Al2", "space_group": "P4/mmm", "share_of_atoms": 0.545, "formation_energy_eV_per_atom": -0.763, "structure_is_by_analogy": true}, {"formula": "Pt2Al", "space_group": "Pmma", "share_of_atoms": 0.273, "formation_energy_eV_per_atom": -0.906, "structure_is_from": "the Materials Project"}, {"formula": "TaPt3", "space_group": "P2_1/m", "share_of_atoms": 0.182, "formation_energy_eV_per_atom": -0.769, "structure_is_from": "the Materials Project"}], "energy_above_that_mixture_meV_per_atom": 73}, "notes_on_the_results": {"notes": ["No lower state came from starting with parallel spins."]}, "run_times": {"relaxation_and_ground_state": ["The learned potential PET-MAD, first guess at the structure, which DFT may not use (11 atoms): 18 s on 4 vCPUs (AMD EPYC).", "Our DFT code, r²SCAN single point, 2 runs (11 atoms): 25 s (200 k-points, light settings) and 35 s (60 k-points, spin-polarised) on 4 vCPUs (Intel Xeon).", "Our DFT code, r²SCAN single point, 3 runs (11 atoms): from 10 s to 13 s (both of those: 200 k-points, spin-polarised, light settings) on 16 vCPUs, summing to 34 s.", "Our DFT code, r²SCAN relaxation (11 atoms, 240 k-points, 7 steps): 12 s on 16 vCPUs (AMD EPYC).", "Our DFT code, r²SCAN single point with band energies (11 atoms, 300 k-points, bands at 348 k-points): 14 s on 16 vCPUs (AMD EPYC).", "Our DFT code, r²SCAN single point with density of states (11 atoms, 135 k-points, 1,080-point k-mesh for the density of states): 9 s on 16 vCPUs (AMD EPYC).", "Our DFT code, r²SCAN+SOC single point with density of states (11 atoms, 135 k-points, 1,080-point k-mesh for the density of states): 75 s on 16 vCPUs (Intel Xeon).", "Together these used 44 vCPU-minutes."]}}